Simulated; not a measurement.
{"property": "XPS core-level shifts at a defect", "host": "α-quartz SiO₂", "formula": "SiO2", "space_group": "P3_221", "defect": "B on a site of Si next to an interstitial K", "symbol": "B_Si–K_i(0)", "charge": 0, "series": ["Core-level shifts of B in α-quartz SiO₂", "Core-level shifts of K in α-quartz SiO₂", "Core-level shifts of the host's atoms around a guest on a site of Si next to an interstitial K in α-quartz SiO₂"], "method": "Every value is calculated by DFT, and not measured, in the plane-wave PAW program VASP 6.6.1. The cell has 144 sites, on a lattice from r²SCAN in our DFT code, with one mean-value k-point, a cutoff of 410 eV and the PAW files B_GW, K_sv, O and Si_GW. The start is the lowest state of this charge in an earlier search of many sites, shapes and spins, in r²SCAN and HSE06. Its relaxation is in the meta-GGA r²SCAN, as a closed shell. That state's bonds, charges and core levels are used to choose at most three atoms, within 5.5 Å of the defect. On that structure, r²SCAN, the screened hybrid HSE06 and the GGA PBEsol give each one's binding energy as the difference of two total energies (ΔSCF), without and with a whole core hole. Its electron leaves the cell, the valence electrons relax, and the atoms and the other core electrons are held. The hole has no spin, and there is no spin–orbit coupling. Such an energy holds a constant of the PAW file, so only its shift is given, from a reference in the same supercell. Our own code aligns each cell with the perfect one by its far atoms' core levels, and takes out the potential of a charged defect's images, as Kumagai and Oba's point charges (Phys. Rev. B 89, 195205) in the crystal's calculated static permittivity. Bader charges are from critic2, with the smooth valence density summed in the whole density's basins, so they can differ from all-electron ones. The warm-ups start from neutral atoms' density, which in a charged cell draws a harmless warning from VASP's mixer (BRMIX).", "definitions": "A positive shift is to a higher binding energy. It's that between two peaks of one sample, with one Fermi level, in the limit of few defects. A defect that moves the Fermi level also moves all the peaks together, which isn't counted. A charged defect's own potential is counted, with no screening by free carriers or by a nearby defect of the other sign. The initial-state part is from the Kohn–Sham core level in the ground state, and the screening part is the rest, which is negative where the electrons screen the hole better than at the reference. The final state is the one that an SCF with a closed shell reached, and there are no satellites, widths or intensities. Few atoms lie beside a dilute defect, so a shift doesn't show that its peak could be seen. A small v is a vacancy.", "lab_check": "This method missed its lab check, whose mark was a mean miss of 25%. On 36 shifts of a host's atom with one or two known bonds changed, r²SCAN's mean miss was 0.63 eV, or 56% of the measured shifts' mean size (59% in HSE06 and 52% in PBEsol). Of the 34 that were measured at 0.3 eV or more, it gave 33 the right sign and 1 almost no shift, but it gave the smaller shift of Si–H in silicon the wrong sign. All are lines of O, C, Si, Ge or As, so no metal's line was checked, and none was measured at a lone defect in a bulk crystal. They are of the same bond at a surface, at an interface or in a film, where its strain, screening and charge differ. Our shift was too large in 13 of the 14 where our defect was charged (mostly O–H), and too small in 15 of the 22 where it was neutral. On 6 shifts between two forms of a guest, mostly in heavily doped or implanted samples, r²SCAN's mean miss was 2.55 eV (89%), with every sign right. Most of that miss is from two shifts in SiO₂ between forms of opposite charge, which it made about 2.5 times too large.", "known_error": "In our tests in r²SCAN, a cell about twice as large moved 35 shifts at 16 charged defects by a mean 0.02 eV (1.5% of their mean size) and at most 0.08, and 12 shifts at 6 neutral ones by a mean 0.04 eV (6%) and at most 0.15, at a deep defect in silicon. A cutoff of 600 eV with harder PAW files for the light elements moved 20 shifts by a mean 0.01 eV (0.7%). Like atoms' core levels in the perfect cells differ by up to 0.04 eV, and mostly by under 0.01, so a shift of under 0.1 eV means little. Searching 61 defects again, with three times the random moves, found a lower state at 7 of their 183 stable charges (4%).", "notes": ["In our test on one pair of gas molecules, the frozen core of this PAW file for B made the B 1s shift 7% larger than all-electron ΔSCF's in PySCF."], "lines": [{"line": "B 1s", "atom": "B1", "which": "the defect's own B", "neighbours_in_r²SCAN": "4 O at 1.43 to 1.53 Å", "Bader_charge_in_r²SCAN_e": 2.42, "against": "the line of B_Si(-1) in the same crystal", "shift_eV": {"r²SCAN": 1.12, "HSE06": 1.14, "PBEsol": 1.11}, "agreement_between_methods": "The three methods agree on the sign. They span 0.03 eV, or 3% of their mean size.", "parts_in_r²SCAN_eV": {"initial_state": 1.17, "screening": -0.05}, "alignment_and_images_included_in_r²SCAN_eV": 0.82, "reference_sites_in_r²SCAN": [{"neighbours": "4 O at 1.47 to 1.48 Å", "Bader_charge_e": 2.43}]}, {"line": "K 2p", "atom": "K2", "which": "the defect's own K", "neighbours_in_r²SCAN": "7 O at 2.41 to 3.12 Å, 1 B at 2.81 Å and 2 Si at 2.95 to 2.99 Å", "Bader_charge_in_r²SCAN_e": 0.84, "against": "the line of K_i(+1) in the same crystal", "shift_eV": {"r²SCAN": -1.31, "HSE06": -1.31, "PBEsol": -1.28}, "agreement_between_methods": "The three methods agree on the sign. They span 0.03 eV, or 2% of their mean size.", "parts_in_r²SCAN_eV": {"initial_state": -1.29, "screening": -0.02}, "alignment_and_images_included_in_r²SCAN_eV": -0.78, "reference_sites_in_r²SCAN": [{"neighbours": "8 O at 2.41 to 3.06 Å and 4 Si at 2.96 to 3.08 Å", "Bader_charge_e": 0.84}]}, {"line": "O 1s", "atom": "O5", "which": "the O whose bonds the defect changes most, or one of several such, which is on or near a site of its own, 1.5 Å from the nearest part of the defect", "neighbours_in_r²SCAN": "1 B at 1.50 Å, 1 Si at 1.60 Å and 1 K at 2.47 Å", "Bader_charge_in_r²SCAN_e": -1.6, "against": "the line of O in the perfect crystal", "shift_eV": {"r²SCAN": -1.09, "HSE06": -1.08, "PBEsol": -1.0}, "agreement_between_methods": "The three methods agree on the sign. They span 0.09 eV, or 9% of their mean size.", "parts_in_r²SCAN_eV": {"initial_state": -0.95, "screening": -0.14}, "alignment_and_images_included_in_r²SCAN_eV": 0.03, "reference_sites_in_r²SCAN": [{"neighbours": "2 Si at 1.61 to 1.62 Å", "Bader_charge_e": -1.62}]}], "structure_in_r²SCAN": {"shape": "One B lies 0.33 Å from a 4-fold site of Si, with 4 O at 1.43 to 1.53 Å. One K lies between the sites, with 7 O at 2.41 to 3.12 Å, 1 B at 2.81 Å and 2 Si at 2.95 to 2.99 Å. Those two atoms are 2.81 Å apart.", "largest_force_eV_per_Å": 0.03, "triplet_above_the_closed_shell_at_this_structure_and_k_point_eV": 6.54, "nearest_and_most_shifted_atoms": {"columns": "atom, x, y and z (Å from the defect's middle), Bader charge (e), and initial-state shift (eV; B 1s, K 2p, O 1s and Si 2p) from its own site in the perfect crystal, or for one of the defect's own atoms from its reference", "rows": ["B1 -0.697 1.037 -0.642 +2.42 +1.17", "K2 0.697 -1.036 0.643 +0.84 -1.29", "O3 -1.486 1.684 -1.639 -1.60 -1.13", "O4 -0.337 1.901 0.468 -1.61 -0.96", "O5 0.548 0.504 -1.278 -1.60 -0.95", "O6 -1.444 -0.162 -0.048 -1.60 -0.80", "O7 2.765 -2.359 0.553 -1.63 +0.58", "O8 2.598 -0.060 1.904 -1.63 +0.44", "O9 -1.177 -1.698 2.191 -1.62 +0.31", "O10 1.124 -2.716 -1.497 -1.62 +0.48", "Si11 -2.828 1.287 -2.391 +3.23 -0.50", "Si12 1.717 1.038 -2.226 +3.23 -0.32", "Si13 0.580 3.049 1.068 +3.23 -0.31", "Si14 -2.218 -0.942 1.117 +3.22 -0.03", "Si15 3.618 -1.152 1.256 +3.23 +0.32", "Si16 2.285 -3.428 -0.591 +3.23 +0.45"]}, "references": {"B_Si(-1)": "One B lies on a 4-fold site of Si, with 4 O at 1.47 to 1.48 Å.", "K_i(+1)": "One K lies between the sites, with 8 O at 2.41 to 3.06 Å and 4 Si at 2.96 to 3.08 Å."}, "primitive_cell_Å": ["4.9192 0.0000 0.0000", "-2.4596 4.2602 0.0000", "0.0000 0.0000 5.4160"], "supercell_matrix": [[-2, 1, 0], [-2, -3, 0], [2, 1, 2]], "nearest_image_Å": 13}, "run_times": ["r²SCAN relaxation in VASP, with core levels and a triplet's single point, 2 runs (145 atoms): 683 to 849 s each on 16 vCPUs (AMD EPYC).", "r²SCAN relaxation of the perfect cell in VASP, with core levels and Bader charges (144 atoms): 271 s on 16 vCPUs (Intel Xeon).", "r²SCAN relaxation in VASP, with core levels, a triplet's single point and Bader charges (144 atoms): 1,064 s on 16 vCPUs (AMD EPYC).", "r²SCAN single point in VASP, and its Bader charges in critic2, 4 runs (144 to 145 atoms): 125 to 202 s each on 16 vCPUs (AMD EPYC).", "r²SCAN single points without a core hole and with each, in VASP, from a semilocal warm-up, 4 runs (144 to 145 atoms): 248 to 969 s each on 16 vCPUs (AMD EPYC, Intel Xeon).", "HSE06 single point without a core hole, in VASP, from a semilocal warm-up, 4 runs (144 to 145 atoms): 590 to 1,244 s each on 16 vCPUs (AMD EPYC, Intel Xeon).", "HSE06 single point with a core hole, in VASP, from a semilocal warm-up, 6 runs (144 to 145 atoms): 547 to 1,303 s each on 16 vCPUs (AMD EPYC, Intel Xeon).", "PBEsol single points without a core hole and with each, in VASP, from a semilocal warm-up, 4 runs (144 to 145 atoms): 157 to 346 s each on 16 vCPUs (AMD EPYC).", "PBEsol single point without a core hole, in VASP, from a semilocal warm-up (144 atoms): 74 s on 16 vCPUs (Intel Xeon)."]}